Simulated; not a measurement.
{"molecule": "Mo(NtBu)2", "what": "How bis(tert-butylimido)molybdenum ionises, takes up an electron and breaks into ions, in the gas", "formula": "C8H18MoN2", "ligands": {"NtBu": "tert-butylimido"}, "about": "Each species is calculated as one molecule in vacuum, in its lowest form found. Molecules are chosen to fill series, and some have never been made.", "series": ["The ions of MoX2 (X doubly bound), in the gas", "The ions of Mo(NtBu)2Hₙ, in the gas", "The ions of Mo(NtBu)2Meₙ, in the gas", "The ions of Mo(NtBu)2Fₙ, in the gas", "The ions of Mo(NtBu)2Clₙ, in the gas", "The ions of Mo(NtBu)2Brₙ, in the gas", "The ions of Mo(NtBu)2(NH2)ₙ, in the gas", "The ions of Mo(NtBu)2(NMe2)ₙ, in the gas", "The ions of Mo(NtBu)2(OH)ₙ, in the gas", "Ions by the loss of X from MoX2 (X doubly bound), in the gas", "Ions by the loss of NtBu from Mo(NtBu)2Hₙ, in the gas", "Ions by the loss of NtBu from Mo(NtBu)2Meₙ, in the gas", "Ions by the loss of NtBu from Mo(NtBu)2Fₙ, in the gas", "Ions by the loss of NtBu from Mo(NtBu)2Clₙ, in the gas", "Ions by the loss of NtBu from Mo(NtBu)2Brₙ, in the gas", "Ions by the loss of NtBu from Mo(NtBu)2(NH2)ₙ, in the gas", "Ions by the loss of NtBu from Mo(NtBu)2(NMe2)ₙ, in the gas", "Ions by the loss of NtBu from Mo(NtBu)2(OH)ₙ, in the gas"], "method": {"program": "PySCF 2.15.1, with density fitting. Our own code converges most of its orbitals, by direct minimisation, moves the atoms, and does some of its sums in a faster order.", "structures": "Relaxed in ωB97X-D3(BJ) and def2-TZVP (def2-SVP on C and H past 12 atoms), with core potentials beyond Kr, and with diffuse s and p functions for an anion. Differences of its forces gave the harmonic vibrations. Hirshfeld's charges and spins rest on spherical, spin-restricted Hartree–Fock atoms in their ground configurations, with fractional fillings.", "search": "A neutral's shapes, conformers and spins were searched with the learned potential OrbMol-v2, and then with DFT. Each ion was relaxed in its likely spins, first in def2-SVP, from the neutral's structure, from forms that the potential proposed and, with up to 8 atoms, from stretched and bent ones. It's the lowest form that any start reached, even if its bonds changed. Other isomers weren't searched for, and may lie lower.", "energies": "Differences of single points on those structures, with all electrons and scalar relativity (X2C), in x2c-TZVPPall with diffuse s, p and d functions (on H, x2c-TZVPall with a diffuse s). Each electronic state is the lowest found in ωB97X-D3(BJ), and the other methods start from it. Open shells are unrestricted, and so is a singlet where that was found to lower it. The main method is ωB97M-V, whose VV10 term is added after convergence, and B2GP-PLYP is a double hybrid. Each species has the spin that is lowest in ωB97M-V, unless all three other functionals put another lower. PBE0, and r²SCAN more so, tend to spread a hole or an extra electron too widely, which makes such ions too stable. An anion counts only if it holds its electron, in ωB97M-V and at its own structure, since the energy of one that doesn't depends on the basis.", "shared_terms": "Every method's value includes the same spin–orbit shift, from two-component X2C with Boettger's screening, in a split-valence basis, with 30% exact and 70% non-collinear Slater exchange, whose spin part is scaled where a transition metal's spin would otherwise change. In tests that scaling itself lowered a state by up to 0.14 eV (2% of an ionisation energy), and which states had it isn't recorded. The shift can also miss much of a degenerate level's lowering, which matters most in small radicals of heavy metals. Adiabatic values and thresholds are for 0 K, with the same unscaled zero-point energies. Vertical ones have none. An affinity is positive where the anion lies below the neutral.", "neutrals_whose_search_was_refined_in_PBE0-D3(BJ)_in_dft": ["Mo(NtBu)2"]}, "checks_against_measurements": ["On 24 measured vertical ionisation energies of transition metals' compounds (d⁰ and d¹⁰ halides and oxides, metallocenes and two carbonyls), ωB97M-V is off by a mean of 0.22 eV (2.3%), which passes the limit of 5% that was set beforehand, as do its trends. It had no case like this one, so this counts as unchecked.", "On 23 measured adiabatic ionisation energies of transition metals' compounds (small oxides, carbonyls, Cp compounds and three monofluorides), ωB97M-V is off by a mean of 0.22 eV (2.9%), which passes the limit of 5% that was set beforehand, as do its trends. It had no case like this one, so this counts as unchecked.", "On 36 measured adiabatic electron affinities of transition metals' compounds (mostly oxides and carbonyls, with only two halides), ωB97M-V is off by a mean of 0.20 eV (9.8%), which passes the limit of 12% that was set beforehand, as do its trends. It had no case like this one, so this counts as unchecked.", "On 14 measured vertical detachment energies (two thirds of them of metal halides' closed-shell anions), ωB97M-V is off by a mean of 0.13 eV (2.7%), but that is too few to judge. It gave no value for 1 more. Its mean signed error is -2.0%, and its largest is 0.22 eV. Its differences between related molecules are 17% off, and 5 of the 5 that are clearly not zero have the right sign. The other methods' mean errors are PBE0-D3(BJ) 11.1% on 14, r²SCAN-D4 15.0% on 14, B2GP-PLYP-D3(BJ) 5.4% on 14, CCSD(T) 1.2% on 14.", "On 16 measured thresholds of dissociative ionisation (of halomethanes, three hydrides and three carbonyls), ωB97M-V is off by a mean of 0.25 eV (2.1%), which passes the limit of 3% that was set beforehand, as do its trends. It had no case like this one, so this counts as unchecked.", "Vertical affinities and the other thresholds have no check of their own."], "check_of_the_search": "120 of these molecules, of up to 25 atoms, were drawn at random and calculated again from other starts, with twice the search. Of 63 main-group ones, 59 kept their ionisation energies and adiabatic affinity within 0.05 eV (about 0.5% of an ionisation energy), and in 1 a value changed by over 0.2 eV or only one search found the ion. Of 57 with a transition metal, 54 kept their ionisation energies and adiabatic affinity within 0.05 eV (about 0.5% of an ionisation energy), and in none a value changed by over 0.2 eV or only one search found the ion.", "check_in_a_second_code": "Psi4 1.11 repeated ωB97M-V's single points for 56 small molecules drawn at random, from its own first guess and with no search for the electronic state. Of 99 adiabatic ionisation energies and affinities, 88 agree within 0.02 eV (about 0.2% of an ionisation energy, or 1% of an affinity), and 9 differ by over 0.1 eV. In 8 of those Psi4's total energies are the higher, as they would be if it stopped in a higher state. The median difference is 0.3 meV. ", "doubts": ["Some of these results are doubtful; see the notes after them."], "ionisation": {"vertical_ionisation_energy": {"eV": {"ωB97M-V": 6.41, "PBE0-D3(BJ)": 6.28, "r²SCAN-D4": 6.22, "B2GP-PLYP-D3(BJ)": 6.09}, "agreement": "They agree on its sign, and span 0.32 eV (5% of ωB97M-V's).", "of_which_eV": {"spin–orbit": 0.0}}, "adiabatic_ionisation_energy": {"eV": {"ωB97M-V": 6.25, "PBE0-D3(BJ)": 6.14, "r²SCAN-D4": 6.13, "B2GP-PLYP-D3(BJ)": 6.45}, "agreement": "They agree on its sign, and span 0.32 eV (5% of ωB97M-V's).", "of_which_eV": {"zero-point": 0.03, "spin–orbit": 0.01}}, "the_ion's_relaxation_from_the_neutral's_structure_in_ωB97M-V_eV": -0.19, "the_orbital_that_is_emptied_in_ωB97M-V": {"percent_on": {"Mo 4d": 50, "N 2p": 38, "beyond the free atoms' filled and partly filled shells": 8}, "rms_radius_Å": 1.8, "without_that_electron_it_is_a": "doublet"}}, "attachment": {"vertical_electron_affinity": {"eV": {"ωB97M-V": 1.07, "PBE0-D3(BJ)": 0.9, "r²SCAN-D4": 0.96, "B2GP-PLYP-D3(BJ)": 0.87}, "agreement": "They agree on its sign, and span 0.20 eV (19% of ωB97M-V's).", "of_which_eV": {"spin–orbit": 0.05}}, "adiabatic_electron_affinity": {"eV": {"ωB97M-V": 1.4, "PBE0-D3(BJ)": 1.31, "r²SCAN-D4": 1.26, "B2GP-PLYP-D3(BJ)": 1.11}, "agreement": "They agree on its sign, and span 0.29 eV (21% of ωB97M-V's).", "of_which_eV": {"zero-point": 0.08, "spin–orbit": 0.0}}, "anion's_vertical_detachment_energy": {"eV": {"ωB97M-V": 1.87, "PBE0-D3(BJ)": 1.75, "r²SCAN-D4": 1.69, "B2GP-PLYP-D3(BJ)": 2.3}, "agreement": "They agree on its sign, and span 0.61 eV (33% of ωB97M-V's).", "of_which_eV": {"spin–orbit": 0.0}}, "the_ion's_relaxation_from_the_neutral's_structure_in_ωB97M-V_eV": -0.3, "the_extra_electron's_orbital_in_the_relaxed_anion_in_ωB97M-V": {"percent_on": {"Mo 4d": 38, "N 2p": 26, "Mo 5s": 25, "beyond the free atoms' filled and partly filled shells": 7}, "rms_radius_Å": 1.9, "without_that_electron_it_is_a": "triplet"}}, "breaking": {"a_threshold_is": "The least energy that an electron has to bring, for two parts at rest in their lowest forms. An ion can appear later than that, since no barrier or rate of breaking is calculated, and attachment happens only at the molecule's resonances, which aren't calculated either. A negative threshold means that the step gives out energy. To break a bond into neutrals or an ion pair, an electron usually has to excite the molecule first, which can take several eV more than the energy given. Only the breaks that are listed were calculated, and another, such as one within a ligand or the loss of H2 or HX, may need less.", "breaks": [{"parts": [{"species": "Mo(NtBu)", "name": "(tert-butylimido)molybdenum", "spins": {"Mo(NtBu)": "triplet", "Mo(NtBu)⁺": "quartet", "Mo(NtBu)⁻": "quartet"}, "in_ωB97M-V_eV": {"adiabatic ionisation energy": 5.99, "adiabatic electron affinity": 0.8}}, {"species": "NtBu", "name": "tert-butylnitrene", "spins": {"NtBu": "triplet", "NtBu⁺": "doublet", "NtBu⁻": "doublet"}, "in_ωB97M-V_eV": {"adiabatic ionisation energy, to NtBu⁺ (rearranged)": 6.0, "adiabatic electron affinity": 0.28}, "notes": ["NtBu⁺ has 1 stretched or broken C–C bond (2.60 Å) and 1 new C–N contact at a bonding distance (1.42 Å)."]}], "thresholds": [{"bond dissociation energy at 0 K": "Mo(NtBu)2 → Mo(NtBu) + NtBu", "eV": {"ωB97M-V": 4.54, "PBE0-D3(BJ)": 4.79, "r²SCAN-D4": 5.05, "B2GP-PLYP-D3(BJ)": 5.12}, "agreement": "They agree on its sign, and span 0.58 eV (13% of ωB97M-V's).", "of_which_eV": {"zero-point": -0.11, "spin–orbit": -0.01}}, {"dissociative ionisation": "e⁻ + Mo(NtBu)2 → Mo(NtBu)⁺ + NtBu + 2 e⁻", "eV": {"ωB97M-V": 10.54, "PBE0-D3(BJ)": 10.45, "r²SCAN-D4": 10.57, "B2GP-PLYP-D3(BJ)": 11.12}, "agreement": "They agree on its sign, and span 0.67 eV (6% of ωB97M-V's).", "of_which_eV": {"zero-point": -0.11, "spin–orbit": 0.01}, "dissociation_energy_of_Mo(NtBu)2⁺_into_these_in_ωB97M-V_eV": 4.29}, {"dissociative ionisation": "e⁻ + Mo(NtBu)2 → Mo(NtBu) + NtBu⁺ (rearranged) + 2 e⁻", "eV": {"ωB97M-V": 10.55, "PBE0-D3(BJ)": 10.72, "r²SCAN-D4": 10.95, "B2GP-PLYP-D3(BJ)": 11.12}, "agreement": "They agree on its sign, and span 0.57 eV (5% of ωB97M-V's).", "of_which_eV": {"zero-point": -0.11, "spin–orbit": -0.01}, "dissociation_energy_of_Mo(NtBu)2⁺_into_these_in_ωB97M-V_eV": 4.3}, {"dissociative attachment": "e⁻ + Mo(NtBu)2 → Mo(NtBu)⁻ + NtBu", "eV": {"ωB97M-V": 3.75, "PBE0-D3(BJ)": 3.94, "r²SCAN-D4": 4.03, "B2GP-PLYP-D3(BJ)": 4.5}, "agreement": "They agree on its sign, and span 0.75 eV (20% of ωB97M-V's).", "of_which_eV": {"zero-point": -0.16, "spin–orbit": 0.0}, "dissociation_energy_of_Mo(NtBu)2⁻_into_these_in_ωB97M-V_eV": 5.15}, {"dissociative attachment": "e⁻ + Mo(NtBu)2 → Mo(NtBu) + NtBu⁻", "eV": {"ωB97M-V": 4.27, "PBE0-D3(BJ)": 4.59, "r²SCAN-D4": 4.77, "B2GP-PLYP-D3(BJ)": 4.87}, "agreement": "They agree on its sign, and span 0.60 eV (14% of ωB97M-V's).", "of_which_eV": {"zero-point": -0.19, "spin–orbit": -0.01}, "dissociation_energy_of_Mo(NtBu)2⁻_into_these_in_ωB97M-V_eV": 5.67}, {"ion pair": "e⁻ + Mo(NtBu)2 → Mo(NtBu)⁻ + NtBu⁺ (rearranged) + e⁻", "eV": {"ωB97M-V": 9.75, "PBE0-D3(BJ)": 9.86, "r²SCAN-D4": 9.94, "B2GP-PLYP-D3(BJ)": 10.5}, "agreement": "They agree on its sign, and span 0.75 eV (8% of ωB97M-V's).", "of_which_eV": {"zero-point": -0.16, "spin–orbit": 0.0}}]}], "notes": ["In ωB97M-V the lowest dissociative ionisation here is e⁻ + Mo(NtBu)2 → Mo(NtBu)⁺ + NtBu + 2 e⁻, at 10.54 eV. It's the lowest in the other methods too.", "In ωB97M-V the lowest dissociative attachment here is e⁻ + Mo(NtBu)2 → Mo(NtBu)⁻ + NtBu, at 3.75 eV. It's the lowest in the other methods too."]}, "structures": [{"species": "Mo(NtBu)2", "spin": "triplet", "⟨S²⟩_in_ωB97M-V": 2.02, "spins_relaxed": ["singlet", "triplet"], "electronic_energies_of_other_low_spins_over_this_one_eV": {"singlet": {"ωB97M-V": 0.03, "PBE0-D3(BJ)": 0.08, "r²SCAN-D4": 0.06, "B2GP-PLYP-D3(BJ)": -0.08, "note": "This is a mixture of spins (⟨S²⟩ is 0.65 in ωB97M-V), so the pure singlet's gap may differ much."}}, "in_ωB97X-D3(BJ)": {"parts": [{"part": "Mo", "count": 1, "Hirshfeld_charge_e": 0.51, "Hirshfeld_spin": 1.92}, {"part": "NtBu", "count": 2, "distances_Å": {"Mo–N": 1.733}, "Hirshfeld_charge_e": -0.26, "Hirshfeld_spin": 0.04}], "angles_degrees": {"N–Mo–N": [117]}, "zero_point_energy_eV": 6.923, "atoms_Å": "Mo 0.000 0.000 0.000; C 0.937 1.673 -3.319; C 1.868 1.002 -2.299; C 2.789 -0.006 -3.001; C 2.702 2.058 -1.560; N 1.065 0.277 -1.339; H 0.332 0.915 -3.839; H 1.518 2.234 -4.069; H 0.252 2.369 -2.812; H 3.416 0.499 -3.753; H 2.193 -0.782 -3.506; H 3.448 -0.498 -2.269; H 3.336 1.580 -0.798; H 2.044 2.780 -1.056; H 3.349 2.607 -2.263; C 0.568 3.277 1.904; C -0.715 2.794 1.213; C -1.909 2.901 2.172; C -0.980 3.612 -0.058; N -0.556 1.401 0.856; H 0.763 2.682 2.809; H 1.430 3.167 1.229; H 0.481 4.337 2.192; H -2.064 3.946 2.484; H -1.735 2.290 3.071; H -2.827 2.541 1.683; H -0.126 3.535 -0.747; H -1.136 4.675 0.187; H -1.875 3.235 -0.577"}}, {"species": "Mo(NtBu)2⁺", "spin": "doublet", "⟨S²⟩_in_ωB97M-V": 0.78, "spins_relaxed": ["doublet", "quartet"], "starts_relaxed": {"by the learned potential": 34, "by DFT": 3}, "in_ωB97X-D3(BJ)": {"parts": [{"part": "Mo", "count": 1, "Hirshfeld_charge_e": 0.92, "Hirshfeld_spin": 1.11}, {"part": "NtBu", "count": 2, "distances_Å": {"Mo–N": 1.696}, "Hirshfeld_charge_e": 0.04, "Hirshfeld_spin": -0.06}], "angles_degrees": {"N–Mo–N": [109]}, "zero_point_energy_eV": 6.951, "atoms_Å": "Mo 0.000 0.000 0.000; C 2.553 -1.864 2.035; C 1.867 -2.379 0.766; C 1.160 -3.716 1.028; C 2.850 -2.496 -0.407; N 0.834 -1.431 0.367; H 3.289 -2.605 2.378; H 3.081 -0.920 1.847; H 1.821 -1.708 2.842; H 0.433 -3.622 1.848; H 0.637 -4.068 0.126; H 1.905 -4.474 1.313; H 3.637 -3.220 -0.149; H 3.326 -1.529 -0.625; H 2.340 -2.853 -1.314; C 2.303 2.154 2.134; C 2.202 2.124 0.603; C 1.942 3.529 0.041; C 3.445 1.499 -0.039; N 1.039 1.315 0.263; H 3.162 2.773 2.429; H 2.446 1.143 2.543; H 1.396 2.591 2.579; H 1.837 3.502 -1.054; H 2.789 4.186 0.290; H 1.029 3.963 0.475; H 3.325 1.417 -1.129; H 3.646 0.501 0.373; H 4.319 2.135 0.163"}}, {"species": "Mo(NtBu)2⁻", "spin": "quartet", "⟨S²⟩_in_ωB97M-V": 3.78, "spins_relaxed": ["doublet", "quartet"], "electronic_energies_of_other_low_spins_over_this_one_eV": {"doublet": {"ωB97M-V": 0.25, "PBE0-D3(BJ)": 0.32, "r²SCAN-D4": 0.2, "B2GP-PLYP-D3(BJ)": 0.16, "note": "This is a mixture of spins (⟨S²⟩ is 1.10 in ωB97M-V), so the pure doublet's gap may differ much."}}, "starts_relaxed": {"by the learned potential": 60, "by DFT": 6}, "in_ωB97X-D3(BJ)": {"parts": [{"part": "Mo", "count": 1, "Hirshfeld_charge_e": 0.18, "Hirshfeld_spin": 2.91}, {"part": "NtBu", "count": 2, "distances_Å": {"Mo–N": 1.8}, "Hirshfeld_charge_e": -0.59, "Hirshfeld_spin": 0.04}], "angles_degrees": {"N–Mo–N": [141]}, "zero_point_energy_eV": 6.842, "atoms_Å": "Mo 0.000 0.000 0.000; C 1.682 -0.503 -3.740; C 1.934 0.387 -2.507; C 3.411 0.262 -2.086; C 1.634 1.854 -2.871; N 1.092 -0.037 -1.430; H 1.885 -1.556 -3.486; H 2.320 -0.212 -4.596; H 0.626 -0.427 -4.043; H 4.099 0.569 -2.895; H 3.631 -0.781 -1.808; H 3.598 0.892 -1.201; H 1.804 2.494 -1.990; H 0.575 1.954 -3.157; H 2.266 2.214 -3.704; C -0.051 2.983 2.547; C -1.215 2.390 1.730; C -2.406 2.116 2.670; C -1.644 3.403 0.651; N -0.798 1.167 1.114; H 0.276 2.256 3.308; H 0.804 3.180 1.881; H -0.338 3.925 3.051; H -2.759 3.038 3.169; H -2.111 1.385 3.439; H -3.240 1.682 2.095; H -0.799 3.598 -0.029; H -1.980 4.361 1.091; H -2.466 2.980 0.051"}}], "notes_on_the_results": {"doubts": ["ωB97M-V lies 0.33 eV outside the other functionals' range for e⁻ + Mo(NtBu)2 → Mo(NtBu) + NtBu⁻, so the main value is unsure. In smaller compounds of transition metals where it did so, CCSD(T) usually lay towards the others.", "The methods disagree on the spin of Mo(NtBu)2: the singlet is lower in B2GP-PLYP-D3(BJ), by up to 0.08 eV. The relaxed Mo(NtBu)2 is taken as the triplet in every method.", "In the reference determinant of B2GP-PLYP-D3(BJ), Mo(NtBu)2⁺ is a mixture of spins (⟨S²⟩ is 1.30, against 0.75 for a pure doublet), which makes B2GP-PLYP-D3(BJ) less sure.", "The methods disagree on the spin of Mo(NtBu): the quintet is lower in PBE0-D3(BJ) and r²SCAN-D4, by up to 0.35 eV. The relaxed Mo(NtBu) is taken as the triplet in every method.", "In the reference determinant of B2GP-PLYP-D3(BJ), Mo(NtBu) is a mixture of spins (⟨S²⟩ is 2.52, against 2.00 for a pure triplet), which makes B2GP-PLYP-D3(BJ) less sure.", "In the reference determinant of B2GP-PLYP-D3(BJ), Mo(NtBu)⁺ is a mixture of spins (⟨S²⟩ is 4.16, against 3.75 for a pure quartet), which makes B2GP-PLYP-D3(BJ) less sure.", "In the reference determinant of B2GP-PLYP-D3(BJ), Mo(NtBu)⁻ is a mixture of spins (⟨S²⟩ is 4.26, against 3.75 for a pure quartet), which makes B2GP-PLYP-D3(BJ) less sure.", "In the reference determinant of B2GP-PLYP-D3(BJ), Mo(NtBu)2⁻ at the neutral's structure is a mixture of spins (⟨S²⟩ is 1.47, against 0.75 for a pure doublet), which makes B2GP-PLYP-D3(BJ) less sure.", "In the reference determinant of B2GP-PLYP-D3(BJ), Mo(NtBu)2 at the anion's structure is a mixture of spins (⟨S²⟩ is 2.94, against 2.00 for a pure triplet), which makes B2GP-PLYP-D3(BJ) less sure.", "In B2GP-PLYP-D3(BJ), Mo(NtBu)2 at the anion's structure slid away from the electronic state that it started in.", "In B2GP-PLYP-D3(BJ) the adiabatic ionisation energy is above the vertical one, by up to 0.33 eV in electronic energy, which a method's own lowest structures and states couldn't give. These are single points on ωB97X-D3(BJ)'s, so at least one of the two values is poor there."]}, "run_times": ["ωB97X-D3(BJ) relaxations of a neutral species, with its vibrations, and its single points in four functionals and with spin–orbit coupling, and its ions at that structure, its Hartree–Fock orbitals and its dipole in small fields, in PySCF (29 atoms): 3,590 s on 16 vCPUs (AMD EPYC).", "search over the ions' shapes, conformers and spins, with the learned potential OrbMol-v2, 3 runs (14 to 29 atoms): 54 to 457 s each on 4 vCPUs (AMD EPYC).", "ωB97X-D3(BJ) relaxations of a cation, with its vibrations, and its single points in four functionals and with spin–orbit coupling, in PySCF (29 atoms): 3,662 s on 16 vCPUs (AMD EPYC).", "ωB97X-D3(BJ) relaxations of an anion, with its vibrations, and its single points in four functionals and with spin–orbit coupling, in PySCF (29 atoms): 6,088 s on 16 vCPUs (AMD EPYC).", "search over shapes, conformers and spins, with the learned potential OrbMol-v2, 2 runs (14 to 15 atoms): 23 to 24 s each on 4 vCPUs (AMD EPYC, Intel Xeon).", "ωB97X-D3(BJ) relaxations of a neutral species, with its vibrations, and its single points in four functionals and with spin–orbit coupling, and its ions at that structure, its Hartree–Fock orbitals and its dipole in small fields, in PySCF (15 atoms): 1,207 s on 8 vCPUs (Intel Xeon).", "ωB97X-D3(BJ) relaxations of a cation, with its vibrations, and its single points in four functionals and with spin–orbit coupling, in PySCF (15 atoms): 643 s on 8 vCPUs (AMD EPYC).", "ωB97X-D3(BJ) relaxations of an anion, with its vibrations, and its single points in four functionals and with spin–orbit coupling, in PySCF (15 atoms): 1,260 s on 8 vCPUs (AMD EPYC).", "ωB97X-D3(BJ) relaxations of a neutral species, with its vibrations, and its single points in four functionals and with spin–orbit coupling, and its ions at that structure, its Hartree–Fock orbitals and its dipole in small fields, in PySCF (14 atoms): 732 s on 4 vCPUs (AMD EPYC).", "ωB97X-D3(BJ) relaxations of a cation, with its vibrations, and its single points in four functionals and with spin–orbit coupling, in PySCF (14 atoms): 588 s on 4 vCPUs (AMD EPYC).", "ωB97X-D3(BJ) relaxations of an anion, with its vibrations, and its single points in four functionals and with spin–orbit coupling, in PySCF (14 atoms): 656 s on 4 vCPUs (AMD EPYC)."]}